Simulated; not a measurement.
{"formula": "SrCa5S6", "space_group": "C2/m", "property": "band gap under pressure", "method": {"name": "r²SCAN, from cells of slightly less and more volume with the shape and atoms relaxed, at 0 K", "program": "dft", "known_error": "In our tests of r²SCAN on nine mostly stiff crystals without moments, the gap's dE/d ln V was on average 1.0 eV from the measured one and its dE/dP 7 meV per GPa, though a soft crystal's error per GPa can be many times that."}, "notes": ["The remaining notes are on the crystal's structure and ground state.", "The gap in r²SCAN is typically 20 to 30% too narrow, by our tests."], "structure": {"cell": {"a": 7.053, "b": 12.215, "c": 7.05, "beta": 109.49}, "sites": [["Sr", "2a", 0, 0, 0], ["Ca", "2d", 0, 0.5, 0.5], ["Ca", "4g", 0, 0.3331, 0], ["Ca", "4h", 0, 0.1664, 0.5], ["S", "4i", 0.2561, 0, 0.7447], ["S", "8j", 0.2446, 0.3294, 0.746]], "relaxed_in": "r²SCAN", "starting_structure": "a calculated one from the Alexandria database"}, "values": {"gap_slope_with_pressure_meV_per_GPa": -37.1, "gap_slope_with_log_volume_eV": 2.21, "least_direct_gap_slope_with_log_volume_eV": 1.39, "hydrostatic_bulk_modulus_GPa": 59.5}, "ground_state": {"method": "r²SCAN", "program": "dft", "energy_above_hull_meV_per_atom": 10, "band_gap_eV": 2.82, "magnetic_order": "none"}, "notes_on_the_results": {"notes": ["With 2% less and more volume (steps of 0.02 in ln V), and the shape and atoms relaxed, the pressure changes by +1.24 and −1.14 GPa, which is a bulk modulus of 59.5 GPa. Each 1% of volume changes a by 0.33%, b by 0.34% and c by 0.33%, and the angles too.", "The r²SCAN gap changes by −46 meV when squeezed and by +43 meV when stretched, so dE/d ln V is 2.21 eV and dE/dP is −37.1 meV per GPa.", "The least direct gap changes by −29 meV when squeezed and by +27 meV when stretched, so its dE/d ln V is 1.39 eV and its dE/dP is −23.4 meV per GPa."]}, "run_times": {"this_property": ["r²SCAN relaxation in a fixed cell, 7 runs (12 atoms, 135 k-points): from 9 s (1 step) to 13 s (3 steps) on 16 vCPUs (AMD EPYC), summing to 76 s.", "r²SCAN single point with band energies, 3 runs (12 atoms, 36 k-points, bands at 26 k-points): 15 to 18 s each on 4 vCPUs (AMD EPYC), summing to 49 s.", "Together these used 24 vCPU-minutes."]}}